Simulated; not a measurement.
{"formula": "NdScO3", "space_group": "Pnma", "property": "electronic permittivity and Born charges", "method": {"name": "HSE06 perturbation theory, with the ions held, on the structure from r²SCAN", "program": "our DFT code", "known_error": "In our tests of HSE06 on 19 crystals without moments, the electronic permittivity was typically 2% from the measured one, and at worst 35% too low, but no tested crystal had 4f in the core."}, "notes": ["The indices and the reflectance, at normal incidence, hold well below the gap and above the vibrations, and the polarisability is by Clausius and Mossotti's relation. A single permittivity is a mean over directions, and the single index and the reflectance follow from the mean electronic permittivity. The principal indices are listed lowest first, and the birefringence is their spread.", "Tensors have x along a and y in the plane of a and b, and a Born tensor is that of the atom at its site's listed position, with a row for each direction of the field. An element's sites are numbered in the structure's order.", "The structure's stability wasn't tested in HSE06.", "The remaining notes are on the crystal's structure and ground state.", "Nd is calculated as trivalent, with its 4f electrons held in the core, so their moment and levels are left out. Its PAW file is pslibrary's, regenerated with an added f projector that was set by agreement with VASP.", "The gap in r²SCAN is usually too narrow, but the 4f levels that are left out, above all Pr's and Tb's, can really lie inside a wide gap, and make the real one narrower still."], "caution": "Some of these results are doubtful; see the notes after them.", "values": {"electronic_permittivity": 4.24, "refractive_index": 2.06, "principal_refractive_indices": [2.03, 2.067, 2.078], "birefringence": 0.047, "reflectance_below_the_gap": 0.12, "electronic_polarisability_Å3_per_formula_unit": 8.04, "electronic_permittivity_tensor": [[4.27, 0, 0], [0, 4.12, 0], [0, 0, 4.32]], "born_charges_e": [{"site": "Nd", "mean": 3.94, "tensor": [[4.02, 0, 0.08], [0, 3.65, 0], [0.26, 0, 4.15]]}, {"site": "Sc", "mean": 3.89, "tensor": [[3.91, -0.15, 0.14], [-0.11, 3.86, 0.12], [0.11, 0.12, 3.89]]}, {"site": "O1", "mean": -2.63, "tensor": [[-2.19, 0, -0.36], [0, -3.06, 0], [-0.37, 0, -2.63]]}, {"site": "O2", "mean": -2.6, "tensor": [[-2.87, 0.17, 0.39], [0.2, -2.23, -0.01], [0.37, -0.04, -2.7]]}]}, "measured": ["Measured on NdScO3 (Pnma): refractive index 2.15 (film, ellipsometry at 400 nm)."], "structure": {"cell": {"a": 5.8, "b": 8.019, "c": 5.578}, "sites": [["Nd", "4c", 0.0565, 0.25, 0.4844], ["Sc", "4a", 0, 0, 0], ["O", "4c", 0.4603, 0.25, 0.6081], ["O", "8d", 0.2001, 0.5571, 0.699]], "relaxed_in": "r²SCAN", "starting_structure": "a measured one from the Crystallography Open Database"}, "ground_state": {"method": "r²SCAN", "program": "our DFT code", "energy_above_hull_meV_per_atom": 0, "magnetic_order_without_4f_moments": "none"}, "notes_on_the_results": {"notes": ["The field's k-mesh was a little too coarse. So HSE06's response is corrected by two thirds of the change that r²SCAN shows from that mesh to a converged one, since HSE06's electronic permittivity changed by about that share in our tests. Uncorrected, the mean electronic permittivity is 4.21."]}, "run_times": {"this_property": ["Our DFT code, HSE06 single point (20 atoms, 12 k-points): 41 s on 16 vCPUs (AMD EPYC).", "Our DFT code, HSE06 DFPT permittivity and Born charges with their ground state (20 atoms, 12 k-points): 8.1 min on 16 vCPUs (AMD EPYC).", "Our DFT code, r²SCAN DFPT permittivity and Born charges with their ground state (20 atoms, 12 k-points): 69 s on 4 vCPUs (Intel Xeon 6975P-C).", "Our DFT code, r²SCAN DFPT permittivity and Born charges with their ground state (20 atoms, 36 k-points, 144-point k-mesh for the field's response in a reduced basis): 2.1 min on 16 vCPUs (AMD EPYC).", "Together these used 3.0 vCPU-hours."]}}